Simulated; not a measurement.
{"fragment": "RhO(CH2CHCH2)", "formula": "RhC3H5O", "face": "Rh(111)", "about": "Part of a network of reactions for the thermal atomic layer deposition of Rh on itself. The slab was cut from the crystal at rev-vdW-DF2's lattice (a = 3.811 Å), and is 6.6 Å thick, with its lowest 50% of atoms held. In rev-vdW-DF2's tests of this slab with Cl, CO and an adatom, a finer k-mesh than the energies' moved an energy of adsorption by up to 0.01 eV (0.6%), a wider cell (where the site was the same) by 0.04 eV (2.1%), and more held layers by 0.06 eV (3.0%), where the percentages are of those energies' mean size. The clean slab has no moment in rev-vdW-DF2, but r²SCAN+rVV10 has a magnetic state that is 3 meV an atom lower, which isn't used.", "method": "Plane-wave PAW DFT. rev-vdW-DF2 made the structures and vibrations, from starts that learned potentials proposed, and r²SCAN+rVV10, optB88-vdW and RPBE are single points on those structures. optB88-vdW is close kin to rev-vdW-DF2, so their agreement shows little, and RPBE has no dispersion, so it binds large fragments too weakly. A star marks what is adsorbed. Each fragment is alone in its cell on a clean face, where a film that grows is crowded and rough. Energies are electronic, with no zero-point energy unless they say so. The slab is Rh64, with its lowest 32 atoms held, in a cell of 1.01 nm² by 25 Å, with a dipole correction. Its k-mesh is 2×2 shifted for structures and 3×3 shifted for energies, which are extrapolated from a Gaussian smearing of 0.2 eV. Each energy had a search for lower electronic states. rev-vdW-DF2's also tested for a magnet, and the other methods have spin only where it found one. Free molecules and solids were relaxed in rev-vdW-DF2 too, in cells and meshes of their own, and each method has one cutoff for them and the slab. Atoms count as bonded within 1.22 times the sum of their covalent radii plus 0.1 Å, and hollows of different stacking aren't told apart. Wavenumbers are with the slab held still, so by the reduced mass the stretch of a bond to one of its atoms is too low, by up to about half where that atom is much the lighter.", "search": "The learned potential PET-MAD relaxed 64 starts, which were made by docking it at random sites. It then tried 32 changes to the lowest. Another learned potential relaxed 96 more starts. DFT relaxed 5 of the proposed structures.", "known_errors": ["Against 9 binding energies of H, O and small molecules on Ru, Rh and Ir, derived from measurements, the mean absolute error was 0.33 eV (29% of the mean size) in rev-vdW-DF2, 0.49 (43%) in r²SCAN+rVV10, 0.33 (29%) in optB88-vdW and 0.29 (25%) in RPBE. In rev-vdW-DF2, all of them were too strong. RPBE's error is mostly that of NH₃ and two alkanes, which it binds too weakly or not at all. In rev-vdW-DF2, 7 differences between them of over 0.2 eV (0.61 on average) were 25% off, and 100% had the right sign. So rev-vdW-DF2 missed our pass mark (0.2 eV and 25%, with differences under 50% off and 85% right in sign). Trends between faces are barely tested. No measured case had a halogen, a precursor or a large ligand, or was on Mo or a compound.", "In all 26 whole reactions that were checked against tabulated enthalpies (of metal halides, carbonyls and RuO₄), all four methods put the way from the gaseous precursor to the film too far uphill, by a mean 1.6 to 1.9 eV a molecule (47% to 57% of the mean size). Their spread doesn't show this error, and how it's shared among the steps is unknown.", "A random 75 early fragments were searched again, about three times as hard and from another seed. In rev-vdW-DF2 that found a state over 0.1 eV lower (3% of a mean formation energy) in 6 of them, by at most 0.8 eV. The larger ones among them had had about 50 to 65 starts on PET-MAD, where later ones have 112."], "first_starts_that_became_something_else_on_PET-MAD": {"Rh(CH2CHCH2)* + O*": 2, "RhO* + CH2CHCH2*": 2}, "formation_energy_eV": {"reaction": "Rh(solid) + 3 CH4(g) + H2O(g) → RhO(CH2CHCH2)* + 4.5 H2(g)", "rev-vdW-DF2": 3.34, "r²SCAN+rVV10": 3.5, "optB88-vdW": 3.19, "RPBE": 4.49, "range": "1.30 eV, 36% of their mean size (0.31 eV without RPBE)", "signs": "agree"}, "in_rev-vdW-DF2": {"bonded": "Rh to 3 Rh; O to 2 Rh", "bonds_to_the_slab_Å": {"Rh1–Rh(s)": [2.51, 2.63, 2.75], "O10–Rh(s)": [2.01, 2.02]}, "own_bonds_Å": {"Rh1–C2": 2.13, "Rh1–C5": 2.13, "C2–C5": 1.42, "Rh1–C7": 2.17, "C5–C7": 1.41, "Rh1–O10": 2.01}, "bader_charge_e": -0.42, "bader_charges_e": {"Rh1": 0.43, "C2": -0.1, "C5": -0.06, "C7": -0.12, "O10": -0.8}, "work_function_eV": {"clean": 5.43, "with_it": 4.76}, "d_band_centre_of_the_bonded_atoms_when_clean_eV": -1.77, "largest_move_of_a_slab_atom_Å": 0.11, "wavenumbers_cm-1": "46 60 86 97 116 156 290 358 365 397 427 442 518 698 729 884 900 910 948 996 1182 1199 1371 1445 1467 3000 3010 3028 3095 3107", "poses_and_their_eV_above_it_on_the_structures_mesh": [["Rh to 3 Rh; O to 2 Rh", 0.0], ["Rh to 3 Rh; O to 2 Rh", 0.03], ["Rh to 3 Rh; O to 3 Rh", 0.08], ["Rh to 3 Rh; C to 1 Rh (×3); O to 1 Rh", 0.23]], "structure_Å": "Rh1 0.00 0.00 2.12; C2 -1.17 0.42 3.84; H3 -1.93 1.20 3.76; H4 -0.42 0.56 4.63; C5 -1.47 -0.89 3.37; H6 -2.44 -1.10 2.90; C7 -0.40 -1.81 3.24; H8 0.44 -1.78 3.94; H9 -0.57 -2.78 2.76; O10 0.92 1.71 1.58; Rh(s) 0.15 -1.80 0.04; Rh(s) -1.25 0.52 0.01; Rh(s) 1.55 0.54 0.07; Rh(s) 0.15 2.86 0.11"}, "run_times": ["a search for a fragment's poses with the learned potential PET-MAD (74 atoms): 271 s on 16 vCPUs (AMD EPYC).", "relaxations with a learned potential, and not DFT (74 atoms): 18 s on one shared H100.", "rev-vdW-DF2 relaxation of a slab, 6 runs (64 to 74 atoms): 27 to 364 s each on 16 vCPUs (AMD EPYC).", "rev-vdW-DF2 single point on a slab, with a search for lower electronic states, 4 runs (64 to 74 atoms): 18 to 267 s each on 16 vCPUs (AMD EPYC).", "r²SCAN+rVV10 single point on a slab, with a search for lower electronic states, 2 runs (64 to 74 atoms): 101 to 161 s each on 16 vCPUs (AMD EPYC).", "optB88-vdW single point on a slab, with a search for lower electronic states, 2 runs (64 to 74 atoms): 40 to 43 s each on 16 vCPUs (AMD EPYC).", "RPBE single point on a slab, with a search for lower electronic states, 2 runs (64 to 74 atoms): 29 to 41 s each on 16 vCPUs (AMD EPYC).", "rev-vdW-DF2 force constants of an adsorbate by finite differences in the DFT code, 2 runs (74 atoms): 420 to 422 s each on 16 vCPUs (AMD EPYC)."]}